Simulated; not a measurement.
{"formula": "GdFe(CN)6·4H2O", "space_group": "Cmcm", "property": "relaxed structure and formation energy", "method": {"name": "r²SCAN+rVV10", "program": "dft", "known_error": "On molecular and organic crystals with hydrogen in our tests, none with a Hubbard U, it put 14 formation energies 0.1 eV per atom below their measured enthalpies, and made volumes 5% too small, on average. Its competing phases and elements may have used one too. Put on one zero, their energies agreed within 0.13 meV per atom in nine of ten, but about one magnetic run in fifty ended in another state."}, "notes": ["The hull is built from a list of measured and predicted phases of these elements, in the same method. Most of those were relaxed by a learned potential and then loosely by DFT, which in a few left the potential's cell as it was.", "In our tests the cohesive energies of 22 transition metals missed by 0.4 eV per atom on average, and a compound carries its elements' errors in proportion.", "The formation energy leaves out zero-point energy, which matters with so much hydrogen.", "A label such as C1 counts that element's sites, in the structure's order.", "Our list of phases has no other structure of this formula, so none was compared.", "Without a U, the gap in r²SCAN+rVV10 of a compound with moments on an open d shell can be several times too narrow.", "r²SCAN+rVV10 can choose the wrong magnetic order, or give one to a crystal that really has none."], "caution": "Some of these results are doubtful; see the notes after them.", "values": {"formation_energy_eV_per_atom": -0.548, "energy_above_hull_meV_per_atom": 260, "cohesive_energy_eV_per_atom": 4.94, "band_gap_eV": 0.68, "gap_is_direct": false, "least_direct_gap_eV": 0.73, "density_g_per_cm3": 2.35, "volume_Å3_per_atom": 12.02, "magnetic_order": "ferrimagnetic", "kind_of_order_is_decided_in_this_method": false, "net_moment_μB_per_formula_unit": 6.0, "dimensions_of_bonding": 3, "is_polar": false, "nearest_neighbours_Å": {"O–H": 0.97, "C–N": 1.16, "Fe–C": 1.89, "Gd–O": 2.36}, "neighbours": {"Gd": "2 O at 2.36 Å and 6 N (4 at 2.46 and 2 at 2.49 Å) [GdO₂N₆ square antiprism]", "Fe": "6 C (2 at 1.89 and 4 at 1.90 Å) [FeC₆ octahedron]", "C1 and C2": "1 N at 1.16 Å and 1 Fe at 1.89 to 1.90 Å (N–C–Fe 178 to 179°)", "O1": "2 H at 0.97 Å (107° apart)", "O2": "2 H at 0.98 Å (107° apart) and 1 Gd at 2.36 Å", "N1 and N2": "1 C at 1.16 Å and 1 Gd at 2.46 to 2.49 Å", "H1": "1 O at 0.97 Å, facing 1 N at 2.03 Å (O–H···N 169°)", "H2": "1 O at 0.97 Å, facing 2 N at 2.50 Å (O–H···N 137°)", "H3": "1 O at 0.98 Å, facing 1 O at 1.80 Å (O–H···O 168°)"}, "lowest_mixture_of_other_formulas": [{"formula": "C3H6N6", "space_group": "P2_1/c", "share_of_atoms": 0.481, "formation_energy_eV_per_atom": -0.23}, {"formula": "NH4CH2O2N", "space_group": "Ibam", "share_of_atoms": 0.211, "formation_energy_eV_per_atom": -0.731, "structure_is_from": "the Materials Project"}, {"formula": "GdFeO3", "space_group": "Pnma", "share_of_atoms": 0.192, "formation_energy_eV_per_atom": -2.821, "structure_is_from": "the Materials Project"}, {"formula": "C", "share_of_atoms": 0.115}], "energy_above_that_mixture_meV_per_atom": 260}, "measured": ["Measured at 173 K: a = 7.402 Å, b = 12.781 Å and c = 13.598 Å (Perrier et al., Inorganic Chemistry, 2013; COD 4336805). The relaxed volume is 2.9% smaller. In the measured cell, the relaxed fractional coordinates put every atom but H within 0.12 Å of its measured place, and every H within 0.35 Å. A measured place of H is often rough, above all where it was found with X-rays, which hardly see H and put it too near the atom that it is bonded to.", "Measured: volume 12.37 Å³/atom (173 K, diffraction)."], "structure": {"cell": {"a": 7.389, "b": 12.643, "c": 13.378}, "sites": [["Gd", "4c", 0, 0.3209, 0.25], ["Fe", "4a", 0, 0, 0], ["C", "8f", 0, 0.1386, 0.0538], ["C", "16h", 0.1853, 0.0456, 0.5887], ["O", "8f", 0, 0.3471, 0.6028], ["O", "8g", 0.245, 0.7081, 0.25], ["N", "8f", 0, 0.2232, 0.088], ["N", "16h", 0.1995, 0.4253, 0.1409], ["H", "8f", 0, 0.3159, 0.5362], ["H", "8f", 0, 0.423, 0.5938], ["H", "16h", 0.1719, 0.3091, 0.6912]], "relaxed_in": "r²SCAN+rVV10", "before_relaxation": {"source": "a measured one from the Crystallography Open Database", "space_group": "Cmcm", "cell": {"a": 7.402, "b": 12.781, "c": 13.598}, "sites": [["Gd", "4c", 0, 0.3235, 0.25], ["Fe", "4a", 0, 0, 0], ["C", "8f", 0, 0.1371, 0.0589], ["C", "16h", 0.1857, 0.0465, 0.5896], ["O", "8f", 0, 0.3442, 0.6013], ["O", "8g", 0.2408, 0.7156, 0.25], ["N", "8f", 0, 0.2185, 0.0953], ["N", "16h", 0.2011, 0.4242, 0.1406], ["H", "8f", 0, 0.3166, 0.5554], ["H", "8f", 0, 0.4094, 0.6156], ["H", "16h", 0.1778, 0.309, 0.7051]]}}, "notes_on_the_results": {"notes": ["DFT reaches this structure both by itself and after a learned potential has taken the relaxation's first steps. No distortion of lower symmetry was looked for, except any that an order of spins or orbitals brings, so the crystal may be unstable against one.", "The formation energy is relative to ferromagnetic hcp Gd, ferromagnetic bcc Fe, graphite, O₂ molecules, N₂ molecules and H₂ molecules.", "The relaxed crystal is itself among the listed phases, and the Materials Project or the COD lists a sample in its space group.", "The magnetic order is undecided, since the lowest states are too close to rank with confidence.", "The gap depends on the order: in r²SCAN+rVV10 and on the same k-points, another state, with opposed spins and no net moment, has a gap that is 0.11 eV wider.", "The band gap is indirect, from the zone-boundary point k = (0, 1, 0) to Γ. Both edges of the gap belong to the majority spin. The least direct gap within one spin lies at the zone-boundary point k = (0, 1, 0). Here k is in the reciprocal axes of the conventional cell."]}, "run_times": {"relaxation_and_ground_state": ["The learned potential PET-OMat, first guess at the structure, which DFT may not use (52 atoms): 22 s on 4 vCPUs (AMD EPYC).", "r²SCAN+rVV10 single point, 14 runs (spin-polarised): from 13 s (52 atoms, 18 k-points) to 57 s (104 atoms, 16 k-points, light settings) on 16 vCPUs (AMD EPYC), summing to 7.8 min.", "r²SCAN+rVV10 relaxation, 6 runs (spin-polarised): from 32 s (52 atoms, 75 k-points, 2 steps) to 81 s (104 atoms, 32 k-points, 2 steps) on 16 vCPUs (AMD EPYC), summing to 5.4 min.", "r²SCAN+rVV10 single point with band energies, 2 runs (52 atoms, 64 k-points, spin-polarised): 37 s (bands at 8 k-points) and 63 s (bands at 56 k-points) on 16 vCPUs (AMD EPYC).", "Together these used 4.0 vCPU-hours."]}}